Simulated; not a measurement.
{"film": "amorphous In–Ga oxide (In:Ga = 2:1)", "defect": "two added H, from a split H₂", "method": "Plane-wave PAW DFT in VASP 6.6.1, with the potentials In_d, Ga_d_GW, Zn, O and H, at 450 eV, in a periodic amorphous cell of about 72 metal atoms, made self-consistent at the one k-point (¼, ¼, ¼). Each run begins with a rough one in PBEsol, which in a charged cell gives a BRMIX warning, as it starts from neutral atoms. Every run is a single point at a structure that r²SCAN relaxed in our DFT code, in a cell that a learned potential had quenched. A defect's structure is a minimum from a search about one site. It needn't be the lowest there, nor its charge the stable one. The cell has one defect for about 100 O, and a uniform background cancels any charge. Its O are matched to the perfect film's by the least movement, which also names any vacant site, and a distance from the defect is from the nearest of that site and its H. r²SCAN and LAK are meta-GGAs, and HSE06 is a screened hybrid. A quadrupole coupling, as NMR sees it, is C_Q = eQV_zz/h, where V_zz is the largest principal value in size of the electric field gradient at the nucleus, with the atoms at rest and no spin. η is that tensor's asymmetry, from 0 to 1, and near 1 the sign of C_Q means little. Q is 2.85783 for ²H, −25.58 for ¹⁷O, 772 for ¹¹⁵In, 107 for ⁷¹Ga and 122 for ⁶⁷Zn, in mb (Pyykkö, Mol. Phys. 116, 1328, 2018), the last good to 8%. The cores are frozen, so their polarisation is left out. The atoms described are any H, any hydroxyl's O, the nearest metal to any H on metal and, where electrons are trapped, the nearby metal or pair of metals whose spheres gain most s electrons in r²SCAN. Beside an H, those must also match the metals that hold the electrons in our DFT code. If that leaves no O or no metal, the most changed one is added, which is that within 4 Å whose 1s level the defect moves most, up or down. In, Ga and Zn count as bonded to O within 2.65, 2.35 and 2.5 Å, and to H within 2.45, 2.2 and 2.25, and H to O within 1.3.", "film's_making": "The film is modelled by 8 cubic, periodic and stoichiometric cells of 180 atoms, with no surface and no hydrogen of their own. A learned potential cooled each from a melt, at 10 K/ps from 1,900 to 700 K, at no pressure. r²SCAN relaxed the cells to zero pressure, though a cube keeps a shear stress of about 1 GPa, and aged them: it put a vacancy (neutral, and +2) or a proton at each O, or a hydride beside each metal atom, relaxed, undid that and relaxed again, and kept any form that was over 0.04 eV lower with no O–O or metal–metal bond. A wider search can still find lower ones. A sputtered or ALD film isn't made so, and its structure may differ.", "known_errors": "Against PySCF's r²SCAN with all electrons in 11 small molecules, the gradients at In, Ga and Zn were on average 10 to 12% too small with the usual potentials, and 2 to 4% with semicore ones, which free the next s and p shells. With either they were about 4% too small at O, and 3% too large at H. In four cells of amorphous InGaZnO₄, semicore potentials raised In's by 10%, Ga's by 9% and Zn's by 4%. No value here is corrected for that. In five defects' cells with the usual potentials, a cutoff of 600 eV or four k-points moved an element's in r²SCAN by under 1% on average. No larger cell was tried, and no second code has repeated a film.", "lab_check": "Against seven measured couplings of Zn, Ga and O in crystalline oxides and hydroxides, r²SCAN's median miss was 20%, which misses our bar of 15%, LAK's 20% and HSE06's 18%. r²SCAN's were 20 to 26% too small at three Ga, 43% at the one Zn, and up to 17% too large at three O. With semicore potentials, which we tried afterwards, its median miss was 18%. We found none at In or H, or in a film.", "series": "Quadrupole couplings: split H₂ molecules in amorphous In–Ga oxide (In:Ga = 2:1)", "cell": {"name": "cell 4, site 137", "atoms_with_no_defect": "In48 Ga24 O108", "side_Å": 13.19, "film's_density_g/cm³": 6.44}, "charge": "0", "hydrogen_is": "one H on metal and a hydroxyl", "atoms_within_4_Å_of_the_defect_or_described_below,_by_their_numbers_in_this_cell,_xyz_in_Å": "H 180: 0.00 0.00 0.00; H 181: -1.28 -0.03 -0.14; O 172: 0.96 0.29 -0.09; In 18: -2.34 -1.33 0.28; Ga 54: 1.13 1.55 -1.59; O 176: -0.62 2.12 -1.56; In 19: 2.38 -1.25 0.21; O 161: -1.94 -1.11 -2.52; In 31: 1.56 1.62 1.59; O 99: 0.92 -2.24 1.34; O 100: -4.10 -0.03 0.13; O 83: 0.56 0.04 -2.81; O 137: -2.31 -0.98 2.41; O 108: -1.04 -3.00 -0.59; In 7: 0.02 -1.95 -2.31; In 45: -1.51 0.87 -3.12; O 139: -2.65 2.81 0.03; O 123: 0.49 0.78 3.09; Ga 58: -0.83 3.18 -0.04; O 141: 1.77 2.73 -0.23; Ga 63: -3.94 1.75 0.76; O 90: 1.84 -2.55 -1.44; O 74: -0.18 3.12 1.73; O 88: 3.32 0.25 1.55; O 81: -3.55 1.32 -2.80; O 122: -3.89 -2.69 0.59; Ga 53: -0.01 -3.79 0.76", "nuclei": [{"nucleus": "²H of atom 180", "is": "a hydroxyl's H", "neighbours_(and_how_many_O_each_metal_has)": "nearest O at 1.004 and 2.71 Å; its O has Ga at 1.98 Å (5 O), In at 2.11 Å (6 O), In at 2.22 Å (6 O); H at 1.287 Å", "C_Q_MHz": {"r²SCAN": 0.198, "LAK": 0.193, "HSE06": 0.199}, "η": {"r²SCAN": 0.01, "LAK": 0.01, "HSE06": 0.01}}, {"nucleus": "²H of atom 181", "is": "an H on metal", "neighbours_(and_how_many_O_each_metal_has)": "In at 1.73 Å (4 O); nearest O at 2.26 and 2.67 Å; H at 1.287 Å", "C_Q_MHz": {"r²SCAN": 0.07, "LAK": 0.072, "HSE06": 0.071}, "η": {"r²SCAN": 0.23, "LAK": 0.22, "HSE06": 0.24}}, {"nucleus": "¹⁷O of atom 172", "is": "a hydroxyl's O", "neighbours_(and_how_many_O_each_metal_has)": "Ga at 1.98 Å (5 O), In at 2.11 Å (6 O), In at 2.22 Å (6 O); H at 1.004 and 2.26 Å", "from_the_defect_Å": 1.0, "in_the_perfect_film": "Ga at 1.87 Å (5 O), In at 2.06 Å (6 O), In at 2.16 Å (6 O)", "moved_from_there_Å": 0.07, "in_the_perfect_film_in_r²SCAN": {"C_Q_MHz": 2.11, "η": 0.69}, "C_Q_MHz": {"r²SCAN": -4.68, "LAK": -4.86, "HSE06": -4.66}, "η": {"r²SCAN": 0.26, "LAK": 0.22, "HSE06": 0.27}}, {"nucleus": "¹¹⁵In of atom 18", "is": "the nearest metal to an H on metal", "neighbours": "O at 2.08, 2.16, 2.20 and 2.29 Å; H at 1.73 Å; nearest metal In at 3.26 Å", "from_the_defect_Å": 1.73, "in_the_perfect_film": "O at 2.08, 2.11, 2.12, 2.15 and 2.46 Å; nearest metal In at 3.30 Å", "moved_from_there_Å": 0.12, "in_the_perfect_film_in_r²SCAN": {"C_Q_MHz": -190, "η": 0.04}, "C_Q_MHz": {"r²SCAN": -456, "LAK": -450, "HSE06": -480}, "η": {"r²SCAN": 0.34, "LAK": 0.34, "HSE06": 0.34}}], "other_atoms_within_4_Å": {"columns": "the atom (and its neighbours), its distance from the defect in Å, C_Q in MHz in the perfect film in r²SCAN, the same here in r²SCAN, LAK and HSE06, and η here in r²SCAN", "rows": ["Ga 54 (5 O) 2.50 -15.8 18.6 18.7 19.2 0.88", "O 176 (InGa2) 2.67 4.97 5.49 5.16 5.70 0.61", "In 19 (6 O) 2.69 -186 159 157 167 0.58", "O 161 (In2Ga, was In3Ga) 2.70 -2.27 3.48 3.20 3.71 0.54", "In 31 (6 O) 2.76 207 -255 -254 -271 0.34", "O 99 (In2Ga) 2.77 5.23 4.64 4.25 4.91 0.53", "O 100 (In3Ga) 2.83 2.60 -1.45 -1.41 -1.45 0.61", "O 83 (In3Ga) 2.87 -2.35 2.15 2.03 2.22 0.87", "O 137 (In3) 2.91 5.94 5.08 4.76 5.30 0.30", "O 108 (In3Ga) 3.01 -3.22 2.34 2.19 2.46 0.18", "In 7 (5 O) 3.02 278 309 306 324 0.18", "In 45 (5 O, was 6 O) 3.12 188 237 234 248 0.56", "O 139 (InGa2, was In2Ga2) 3.16 -3.82 5.13 4.81 5.34 0.69", "O 123 (In3) 3.23 4.48 4.39 4.00 4.62 0.35", "Ga 58 (4 O, was 5 O) 3.24 -13.3 12.6 12.7 12.8 0.83", "O 141 (In2Ga, was In2Ga2) 3.26 -2.72 2.65 -2.44 2.89 0.99", "Ga 63 (4 O) 3.32 22.8 25.2 25.2 26.0 0.81", "O 90 (In2Ga) 3.45 4.47 4.89 4.57 5.11 0.65", "O 74 (In3Ga) 3.57 3.35 -3.46 -3.25 -3.60 0.72", "O 88 (In3Ga) 3.67 2.32 2.03 2.03 2.01 0.78", "O 81 (In4) 3.75 -2.54 -2.84 -2.70 -2.98 0.63", "O 122 (In3) 3.80 2.26 2.74 2.56 2.84 0.64", "Ga 53 (5 O) 3.87 14.6 7.8 7.8 8.0 0.39"]}, "run_times": ["r²SCAN ground state, with core levels and field gradients, in VASP, 2 runs (180 to 182 atoms): 835 to 1,107 s each on 16 vCPUs (AMD EPYC).", "LAK ground state, with core levels and field gradients, in VASP (182 atoms): 952 s on 16 vCPUs (AMD EPYC).", "HSE06 ground state, with core levels and field gradients, in VASP (182 atoms): 4,394 s on 16 vCPUs (AMD EPYC)."]}